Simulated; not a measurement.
{"formula": "U2Np3O10", "space_group": "P-1", "property": "band gap", "method": {"name": "HSE06, without phonons or spin–orbit coupling", "program": "dft", "known_error": "In our tests on four magnetic dioxides of actinides, HSE06 missed the measured gap by 0.3 eV on average."}, "notes": ["The least direct gap is taken within one spin.", "Spin–orbit coupling, which is left out, splits a partly filled f shell, and may change this gap markedly.", "Coordinates of k are in the reciprocal axes of the conventional cell.", "The remaining notes are on the crystal's structure and ground state.", "A partly filled 5f shell has several states in r²SCAN, and a calculation can end in one that is up to 0.1 eV per atom above the lowest, with another gap and another ranking of the magnetic orders. An order of the 5f electrons can distort a crystal far more here than it really does: in our tests it strained a cubic one by 3.5%.", "The ground state's moments on uranium and neptunium are the spins alone, without the orbital moments that spin–orbit coupling brings. The real moments on uranium and neptunium, and their order, may be quite different, or they may vanish.", "An order of f orbitals can distort a crystal far more here than it really does.", "r²SCAN puts the filled 5f levels of neptunium too high and the empty ones too low, so the real gap may be much wider than r²SCAN's, as it was by 1.5 to 2 eV in our tests of three dioxides.", "r²SCAN+U can choose the wrong magnetic order, or give one to a crystal that really has none."], "caution": "The crystal's structure or ground state is in some doubt; see the notes after the results.", "values": {"band_gap_eV": 1.83, "gap_type": "indirect", "valence_top_at": "zone-boundary point k = (0, 0.5, 0.5)", "conduction_bottom_at": "zone-boundary point k = (0.5, 0.5, 0)", "least_direct_gap_eV": 1.97, "least_direct_gap_at": "zone-boundary point k = (0, 0, 0.5)", "band_gap_with_spin_orbit_eV": null, "sizes_of_the_largest_moments_within_atomic_spheres_μB": {"Np": 2.67, "U": 1.7}}, "structure": {"cell": {"a": 5.444, "b": 6.651, "c": 6.687, "alpha": 80.55, "beta": 66.07, "gamma": 66.17}, "sites": [["U", "2i", 0.4017, 0.3986, 0.8003], ["Np", "1a", 0, 0, 0], ["Np", "2i", 0.2011, 0.2003, 0.3996], ["O", "2i", 0.0703, 0.3051, 0.1018], ["O", "2i", 0.1452, 0.911, 0.2971], ["O", "2i", 0.2497, 0.5078, 0.4906], ["O", "2i", 0.3484, 0.1043, 0.6987], ["O", "2i", 0.4255, 0.7016, 0.9019]], "relaxed_in": "r²SCAN+U (U = 1 eV on uranium)", "starting_structure": "a guess, made by putting other elements into another crystal's structure, and relaxing or resizing it with learned potentials"}, "ground_state": {"method": "r²SCAN+U", "program": "dft", "energy_above_hull_meV_per_atom": 0, "band_gap_eV": 0.55, "band_gap_with_spin_orbit_eV": 0.54, "magnetic_order": "ferromagnetic", "kind_of_order_is_decided_in_this_method": false}, "notes_on_the_results": {"notes": ["Both edges belong to the majority spin.", "HSE06 with spin–orbit coupling isn't set up here for magnets. The change that the coupling makes in r²SCAN+U would leave a gap of 1.82 eV, but what it does to this partly filled shell there needn't hold in HSE06.", "The remaining notes are on the crystal's structure and ground state.", "The crystal's relaxation began in space group C2/m with 15 atoms in the primitive cell, and didn't keep that symmetry.", "The magnetic order is undecided, since an order that lay near or below parallel spins in rougher runs has no final run on this structure."]}, "run_times": {"this_property": ["HSE06 single point with band energies (15 atoms, 36 k-points, bands at 6 k-points, spin-polarised): 26 min on 16 vCPUs (Intel Xeon).", "PBEsol+U single point, 2 runs (15 atoms, 3×3×3 k-mesh, spin-polarised): 33 s to 8.3 min each on 4 vCPUs (Intel Xeon).", "PBEsol+U search for the lowest filling of the orbitals (15 atoms, 3×3×3 k-mesh, spin-polarised, light settings): 7.5 min on 4 vCPUs (Intel Xeon).", "HSE06 single point with band energies, with its SCF unconverged, 2 runs (15 atoms, 36 k-points, bands at 6 k-points, spin-polarised): 2.2 to 5.0 min each on 16 vCPUs (Intel Xeon).", "Together these used 9.8 vCPU-hours."]}}